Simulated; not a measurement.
{"property": "binding of a point defect to a dislocation", "host": "GaSb", "host_structure": "zinc-blende", "dislocation": "90° Shockley partial", "burgers_vector": "1/6⟨112⟩, 2.50 Å long", "line": "⟨110⟩", "glide_plane": "{111}", "core": "Ga core", "form": "glide set, with the double-period reconstruction", "defect": "C in place of Ga", "series": ["Substitutes for Ga, and its vacancy, at the 90° Shockley partial (Ga core; double period) in GaSb, by defect", "C in place of Ga at the dislocations of GaSb, by dislocation"], "definition": "The defect's energy in the perfect crystal less that at its best place found at the core, each over the same cell without it, so that a positive value means attraction. The defect is defined by the atoms added and removed, and may take any shape. The main value has the Fermi level at the middle of each method's own gap, and on each side the charge that HSE06 makes stable there, among those found. The cores' own bands keep their filling. The guest has left its site and is bonded to Ga, as when it changes places with a neighbour, both at the core and in the perfect crystal. No start had the guest and that neighbour far apart, which may be lower still.", "cell": "A periodic cell of 576 atoms, 17.3 Å long along the line, has two straight dislocations of opposite sign, joined by a ribbon of intrinsic stacking fault. Each lies 21 Å from the nearest other, and the cell was strained to cancel its mean stress, except along the line. The two cores are chemically unlike, and can carry opposite charges, which shifts each one's electrostatic potential. One dislocation takes the defect.", "method": "Plane-wave PAW DFT in our DFT code, at 0 K, with no vibrations or spin–orbit coupling. Every run has a cutoff of 330 eV (the middle of its fade, and below the program's default for many elements), with our DFT code's larger frozen core for Sb, and Gaussian smearing of 0.01 eV. r²SCAN relaxed the structures, at its own lattice. The values in HSE06 and a dielectric-dependent r²SCAN hybrid (6.4% exact exchange, which is 1/ε∞ in r²SCAN) are single points on those. Each supercell's energy follows our DFT code's search for lower electronic states, magnetic ones included. The reference is a perfect supercell of 576 atoms with the same length along the line. Forces are under 0.02 eV/Å, at the k-point (¼, ¼, ¼). Charged cells have Kumagai and Oba's correction, with r²SCAN's static permittivity (a mean of 16.8), and the two cells are aligned by the potential at the atoms farthest from the cores. A charge counts only where our own test finds its carriers bound to the defect, and not spread through the cell or along a core. A carrier that only a hybrid's own relaxation would trap is missed.", "search": "At the core the learned potential PET-MAD made 64 relaxations, from unlike sites and from random leaps. At each charge of the main search another learned potential relaxed 44 starts. DFT relaxed 27 structures: the lowest of those and some sites picked for their strain or bonding, and at other charges its own lowest and some with a bond opened, and some in which the guest had changed places with a neighbour, on selected bonds only. The perfect crystal was searched likewise, with 16 in DFT, some from such a change of places.", "known_errors": "This kind of calculation missed its small check against measurements. In Si, r²SCAN binds neutral O 44% and neutral B 90% more strongly than measured, and neutral Au 53% more weakly, though measurements average over sites. A weaker check of sites, mostly against images of nitride alloys, passed with 9 of 10: in eight cases in GaN, AlN and diamond (four from one experiment) r²SCAN puts the solute on the observed side of the core, as its size alone would, and in GaN it picks the dislocation that gathers more Al, but not the one that gathers more Mg. Binding energies in other hosts, and the charge levels, are unchecked. In 15 repeats, a cell with 1.8 times the atoms changed r²SCAN's binding by 0.025 eV (3%) on average, and by up to 0.08 eV (20%) for a charged dopant in GaAs. In 5, a longer line changed it by 0.016 eV (1%) on average. In 29 random cases, two searches from different seeds, one twice as wide and neither with exchanges of atoms, gave main values within 0.05 eV in 25. For a vacancy and an interstitial in SiC they differed by 0.6 and 0.7 eV (19 and 66%). In 6 cases the energy at some charge differed by over 0.1 eV, so the other charges and the levels are less sure. On 67 bindings in 14 semiconductors, r²SCAN in VASP differed by 0.024 eV (2%) on average, and at most by 0.18 eV (43%), for Cu in InP. That leaves out five in which VASP ended in another spin state, and those in which it gave no value. In 58 tests of r²SCAN, PBEsol and RPBE on small cells, these settings gave forces within 0.5% of those at 600 eV with the default cores.", "doubts": ["A charged defect's binding here includes the electrostatic potential of a charged line, which depends on the distance to the other core, and in a real crystal on its screening.", "Some of these results are doubtful; see the notes after them."], "charge": {"at_the_core": 1, "in_the_perfect_crystal": 1}, "binding_energy_eV": {"r²SCAN": 1.47, "HSE06": 1.56, "dielectric-dependent r²SCAN hybrid": 1.53}, "agreement": "All find attraction. They span 0.09 eV, or 6% of their mean size.", "by_charge": {"+1": {"r²SCAN at the core": "3 Ga + 1 Sb at 2.05–2.23 Å, 0.0 μB", "r²SCAN in the perfect crystal": "3 Ga + 1 Sb at 2.11–2.25 Å, 0.0 μB", "binding_eV": {"r²SCAN": 1.47, "HSE06": 1.56}}, "0": {"r²SCAN at the core": "1 Ga + 2 Sb at 2.01–2.18 Å, 1.0 μB, but not stable while the clean core is neutral, so the core itself may hold these carriers", "r²SCAN in the perfect crystal": "3 Ga + 1 Sb at 2.06–2.35 Å, 1.0 μB"}, "−1": {"r²SCAN at the core": "probably leaves carriers on the other dislocation", "r²SCAN in the perfect crystal": "3 Ga + 1 Sb at 2.03–2.33 Å, 0.0 μB"}, "−2": {"r²SCAN at the core": "not calculated", "r²SCAN in the perfect crystal": "leaves electrons in a band"}, "−3": {"r²SCAN at the core": "not calculated", "r²SCAN in the perfect crystal": "leaves electrons in a band"}}, "charge_levels": {"about": "Transitions between the charges that count, in eV above the perfect crystal's valence edge, so with no shallow, hydrogen-like ones. HSE06 has only the charges that r²SCAN makes stable, or nearly so, in or near its gap, at the core or in the crystal. The core's are given only within the window in which the clean core stays neutral, as judged by the clean array's bands and by opening a bond to trap two carriers.", "r²SCAN": {"crystal's_gap": 0.42, "in_the_perfect_crystal": {"+1/0": 0.16}, "window": [0.07, 0.37], "at_the_core": "none found", "binding_eV_with_the_Fermi_level_at_the_window's_ends": [1.47, 1.26]}, "HSE06": {"crystal's_gap": 0.78, "in_the_perfect_crystal": {"+1/0": 0.4, "0/−1": 0.66}, "window": [0.1, 0.68], "at_the_core": "none found", "binding_eV_with_the_Fermi_level_at_the_window's_ends": [1.56, 1.25]}}, "by_place": {"about": "r²SCAN's binding at each unlike place that it relaxed, with the charge +1 there and in the perfect crystal. In the crystal the guest has changed places with a neighbour, so a place where it has kept its site is omitted, unless that is the best. Where the guest has left its site, x and y are its own, and the volume is that site's.", "columns": ["x from the core's middle (Å)", "y", "the clean site's volume (% over the crystal's)", "nearest atoms", "binding (eV)"], "rows": [[3.6, 3.0, -0.6, "3 Ga + 1 Sb at 2.05–2.23 Å", 1.47], [4.5, -0.7, -0.6, "3 Ga + 1 Sb at 2.07–2.23 Å", 1.26], [-4.5, -0.7, -1.6, "3 Ga + 1 Sb at 2.06–2.23 Å", 1.25], [2.5, 6.5, -5.5, "3 Ga + 1 Sb at 2.07–2.22 Å", 0.96], [-4.5, -0.8, -1.6, "3 Ga + 1 Sb at 2.06–2.23 Å", 0.91], [4.5, -0.8, -0.6, "3 Ga + 1 Sb at 2.07–2.24 Å", 0.91], [3.6, 2.9, -5.5, "3 Ga + 1 Sb at 2.06–2.23 Å", 0.81], [3.6, 2.9, -3.0, "3 Ga + 1 Sb at 2.05–2.23 Å", 0.71], [3.6, 2.8, -5.5, "3 Ga + 1 Sb at 2.08–2.24 Å", 0.59], [0.0, 2.9, -5.5, "3 Ga + 1 Sb at 2.07–2.20 Å", 0.43]]}, "structures_in_r²SCAN": {"about": "Of the main states. Atoms are given in Å from the guest, with z along the line, and at the core y normal to {111}. The crystal's nearest neighbours are 2.66 Å apart. A Löwdin charge depends on its basis, and suits only a comparison of the two places.", "clean_core": {"period_ang": 8.67, "in_8.67_ang_of_line": {"rings_of_3_4_5_or_7_atoms": {"5": 4, "7": 8}, "atoms_without_their_four_usual_neighbours": {"Ga bonded to 1 Ga and 3 Sb": 4}}, "shortest_and_longest_bonds_ang": {"Ga–Sb": [2.61, 2.79], "Ga–Ga": [2.49, 2.5]}, "least_and_greatest_bond_angle_deg": [91, 135]}, "at_the_core": {"ang_from_the_core's_middle": 4.7, "side": "the extra half-plane's (compressed)", "clean_site's_Voronoi_volume_percent_over_the_crystal's": -0.6, "clean_site's_neighbours": {"Ga": 1, "Sb": 3}, "electron's_potential_energy_at_the_clean_site_over_the_far_atoms'_eV": 0.56, "nearest_atoms": "3 Ga + 1 Sb at 2.05–2.23 Å", "ang_off_its_site": 2.7, "host_atoms_that_moved_over_0.3_bonds": 1, "Lowdin_charge_e": -0.72, "moment_added_to_the_cell_muB": 0.0, "charge_correction_eV": 0.04, "shape": "The guest has left its site and is bonded to Ga, as when it changes places with a neighbour. The clean site is the one that it has left.", "atoms": ["C 0.00 0.00 0.00", "Ga 1.97 0.57 -0.01", "Ga -0.94 0.74 1.69", "Ga -0.94 0.58 -1.77", "Sb -0.49 -2.17 0.18", "Sb -3.50 0.02 1.96", "Sb -1.11 3.26 -2.13", "Sb 3.51 -0.16 -2.10", "Sb 2.50 3.24 -0.01", "Sb 3.53 -0.16 2.07", "Sb -1.08 3.37 2.09", "Sb -0.06 -0.14 4.14", "Sb -3.51 -0.16 -2.25", "Sb 0.73 -3.62 -2.07", "Sb -0.06 -0.15 -4.25", "Ga -3.11 -2.54 1.49", "Sb 0.94 -3.66 2.20"]}, "in_the_perfect_crystal": {"nearest_atoms": "3 Ga + 1 Sb at 2.11–2.25 Å", "ang_off_its_site": 2.74, "host_atoms_that_moved_over_0.3_bonds": 1, "Lowdin_charge_e": -0.69, "moment_added_to_the_cell_muB": 0.0, "charge_correction_eV": 0.04, "shape": "The guest has left its site and is bonded to Ga, as when it changes places with a neighbour.", "atoms": ["C 0.00 0.00 0.00", "Ga 2.00 0.66 0.00", "Ga -1.00 0.66 1.74", "Ga -1.00 0.66 -1.74", "Sb 0.00 -2.25 0.00", "Sb -1.21 3.35 2.10", "Sb -1.21 3.35 -2.10", "Sb 2.42 3.35 0.00", "Sb 3.63 -0.05 -2.09", "Sb 3.63 -0.05 2.09", "Sb -3.62 -0.05 2.10", "Sb -3.62 -0.05 -2.10", "Sb -0.01 -0.05 4.20", "Sb -0.01 -0.05 -4.21", "Sb 1.29 -3.57 2.24", "Sb 1.30 -3.58 -2.24", "Sb -2.59 -3.58 0.00"]}}, "notes_on_the_results": {"doubts": ["Our DFT code warned of gap_may_close in HSE06 and the dielectric-dependent r²SCAN hybrid."]}, "run_times": ["r²SCAN relaxation of the host alone in the dipole's cell, with a search for lower electronic states, in our DFT code (576 atoms): 64 s on one H100.", "a search of a defect's sites and shapes, with the learned potential PET-MAD, 2 runs (576 atoms): 145 to 240 s each on 16 vCPUs (AMD EPYC, Intel Xeon).", "r²SCAN relaxation of the defect in the dipole's cell, with a search for lower electronic states, in our DFT code, 27 runs (576 atoms): 61 to 366 s each on one H100.", "relaxations with a learned potential, and not DFT, 8 runs (576 atoms): 2 to 7 s each on one shared H100.", "r²SCAN relaxation of the host after the guest has left, in the dipole's cell, with a search for lower electronic states, in our DFT code, 2 runs (576 atoms): 66 to 69 s each on one H100.", "HSE06 single point of the defect in the dipole's cell, with a search for lower electronic states, in our DFT code (576 atoms): 148 s on one H100.", "HSE06 single point of the host alone in the dipole's cell, with a search for lower electronic states, in our DFT code (576 atoms): 132 s on one H100.", "r²SCAN relaxation of carriers that the clean core traps, in the dipole's cell, with a search for lower electronic states, in our DFT code, 2 runs (576 atoms): 65 to 146 s each on one H100.", "HSE06 single point of carriers that the clean core traps, in the dipole's cell, with a search for lower electronic states, in our DFT code (576 atoms): 147 s on one H100.", "dielectric-dependent r²SCAN hybrid single point of the defect in the dipole's cell, with a search for lower electronic states, in our DFT code (576 atoms): 177 s on one H100.", "dielectric-dependent r²SCAN hybrid single point of the host alone in the dipole's cell, with a search for lower electronic states, in our DFT code (576 atoms): 180 s on one H100.", "r²SCAN relaxation of the host alone in the perfect supercell, with a search for lower electronic states, in our DFT code (576 atoms): 57 s on one H100.", "r²SCAN relaxation of the defect in the perfect supercell, with a search for lower electronic states, in our DFT code, 16 runs (576 atoms): 60 to 159 s each on one H100.", "HSE06 single point of the defect in the perfect supercell, with a search for lower electronic states, in our DFT code, 3 runs (576 atoms): 151 to 162 s each on one H100.", "HSE06 single point of the host alone in the perfect supercell, with a search for lower electronic states, in our DFT code (576 atoms): 136 s on one H100.", "dielectric-dependent r²SCAN hybrid single point of the defect in the perfect supercell, with a search for lower electronic states, in our DFT code (576 atoms): 177 s on one H100.", "dielectric-dependent r²SCAN hybrid single point of the host alone in the perfect supercell, with a search for lower electronic states, in our DFT code (576 atoms): 161 s on one H100."]}